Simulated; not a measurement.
{"formula": "CsTlF3", "space_group": "Fm-3m", "property": "phonon spectrum", "method": {"name": "harmonic phonons by finite displacements in r²SCAN", "program": "Our DFT code for the forces and phonopy 4.13 for the interpolation, with our own scripts for the force constants and sums", "known_error": "In our tests of r²SCAN, 11 of 136 crystals with a measured structure had an imaginary mode, and in 7 crystals whose lowest mode was at 20i to 73i cm⁻¹, VASP's lay within 9 cm⁻¹ of it."}, "notes": ["The force constants are from frozen waves at 8 distinct wavevectors, on a superlattice that is at least 27 Å across.", "The LO–TO splitting is from Born charges and ε∞ found by perturbation theory in our DFT code with r²SCAN.", "The zone's boundary is listed only where a wave doubles the cell.", "The dispersion's lines are in the reciprocal axes of the conventional cell, and run from Γ up to the wave that doubles the primitive cell. At ζ = 0 the longitudinal modes have their shift for that direction.", "A negative frequency is an imaginary one.", "The vibrations are calculated without spin–orbit coupling, which can shift them with such heavy atoms.", "The remaining notes are on the crystal's structure and ground state.", "The gap of a halide in r²SCAN is typically 25 to 35% too narrow, by our tests."], "caution": "Some of these results are doubtful; see the notes after them.", "values": {"has_imaginary_modes": true, "most_imaginary_frequency_cm-1": -56, "most_imaginary_at": "Γ", "highest_frequency_cm-1": 442, "optical_frequencies_at_gamma_cm-1": [-56, -56, -56, 41, 41, 41, 41, 41, 41, 69, 69, 69, 74, 74, 74, 135, 135, 135, 147, 147, 147, 330, 330, 372, 372, 372, 442], "frequencies_at_zone_boundary_cm-1": {"X": [-52, -17, -17, 17, 17, 33, 34, 36, 36, 37, 37, 61, 67, 67, 69, 79, 79, 81, 131, 131, 145, 145, 171, 181, 330, 372, 372, 372, 386, 442], "L": [-49, -48, -48, 34, 34, 35, 35, 39, 41, 54, 54, 64, 69, 69, 75, 76, 87, 87, 137, 137, 139, 139, 160, 177, 288, 288, 395, 395, 437, 437]}, "dispersion_cm-1": {"(ζ, 0, 0)": {"ζ = 0": [-56, -56, -56, 0, 0, 0, 41, 41, 41, 41, 41, 56, 69, 69, 69, 74, 74, 101, 135, 135, 147, 147, 147, 162, 330, 330, 372, 372, 428, 442], "ζ = 1/2": [-54, -47, -47, 17, 17, 37, 37, 37, 40, 40, 46, 65, 72, 72, 75, 75, 76, 78, 133, 133, 146, 146, 159, 169, 328, 330, 372, 372, 427, 441], "ζ = 1": [-52, -17, -17, 17, 17, 33, 34, 36, 36, 37, 37, 61, 67, 67, 69, 79, 79, 81, 131, 131, 145, 145, 171, 181, 330, 372, 372, 372, 386, 442]}, "(ζ, ζ, 0)": {"ζ = 0": [-56, -56, -56, 0, 0, 0, 41, 41, 41, 41, 41, 56, 69, 69, 69, 74, 74, 101, 135, 135, 147, 147, 147, 162, 330, 330, 372, 372, 428, 442], "ζ = 1/2": [-48, -46, -46, 25, 32, 35, 37, 38, 39, 45, 53, 65, 65, 73, 74, 77, 79, 87, 134, 138, 139, 140, 168, 172, 288, 330, 372, 395, 430, 439], "ζ = 1": [-52, -17, -17, 17, 17, 33, 34, 36, 36, 37, 37, 61, 67, 67, 69, 79, 79, 81, 131, 131, 145, 145, 171, 181, 330, 372, 372, 372, 386, 442]}, "(ζ, ζ, ζ)": {"ζ = 0": [-56, -56, -56, 0, 0, 0, 41, 41, 41, 41, 41, 56, 69, 69, 69, 74, 74, 101, 135, 135, 147, 147, 147, 162, 330, 330, 372, 372, 428, 442], "ζ = 1/4": [-53, -52, -52, 24, 24, 35, 38, 38, 41, 46, 46, 54, 67, 72, 72, 78, 78, 95, 135, 135, 144, 144, 154, 170, 306, 306, 386, 386, 431, 441], "ζ = 1/2": [-49, -48, -48, 34, 34, 35, 35, 39, 41, 54, 54, 64, 69, 69, 75, 76, 87, 87, 137, 137, 139, 139, 160, 177, 288, 288, 395, 395, 437, 437]}}, "density_of_states": {"bin_width_cm-1": 25, "percent_of_modes": [2, 23, 15, 9, 0, 13, 5, 2, 0, 0, 0, 2, 3, 2, 2, 5, 1, 5], "percent_imaginary": 10.0}, "mean_frequency_cm-1": null, "zero_point_energy_meV_per_atom": null, "vibrational_entropy_J_per_K_mol_atoms": null, "isochoric_heat_capacity_J_per_K_mol_atoms": null}, "structure": {"cell": {"a": 9.574}, "sites": [["Cs", "8c", 0.25, 0.25, 0.25], ["Tl", "4a", 0, 0, 0], ["Tl", "4b", 0.5, 0.5, 0.5], ["F", "24e", 0.2269, 0, 0]], "relaxed_in": "r²SCAN", "starting_structure": "a calculated one from the Materials Project"}, "ground_state": {"method": "r²SCAN", "program": "our DFT code", "energy_above_hull_meV_per_atom": 0, "magnetic_order": "none"}, "notes_on_the_results": {"notes": ["There are imaginary modes at 8 of the 8 wavevectors that were calculated. The lowest calculated mode is 56i cm⁻¹ at Γ. It has 100% of its kinetic energy on F. F moves furthest. So the crystal would distort at 0 K, unless zero-point motion prevents it. Heat can make such a structure stable, which harmonic phonons can't show.", "The optical frequencies at Γ are without the shift of the longitudinal modes, which takes none above the highest.", "The sums over the modes don't count as values, since they need every mode to be real. With every imaginary mode, which is 10.0% of all, taken as a real one of the same size, the sums over the zone give a mean frequency of 136 cm⁻¹, a zero-point energy of 25.4 meV per atom, and at 298 K an entropy of 46.2 and a heat capacity of 23.5 J/(K·mol of atoms). The lowest gap in the spectrum runs from 101 to 131 cm⁻¹."]}, "run_times": {"this_property": ["Our DFT code, r²SCAN single point, 13 runs: from 8 s (10 atoms, 4×4×4 k-mesh) to 26 s (20 atoms, 32 k-points) on 4 vCPUs (AMD EPYC), summing to 4.3 min.", "Our DFT code, r²SCAN single point, 25 runs (40 atoms, 16 k-points): 11 to 18 s each on 16 vCPUs (AMD EPYC), summing to 6.6 min.", "Our DFT code, r²SCAN DFPT permittivity and Born charges with their ground state (10 atoms, 4×4×4 k-mesh, further k-points of its own for the field's response): 18 s on 4 vCPUs (AMD EPYC).", "phonopy, phonon spectrum and thermal properties from given force constants (10 atoms): 3 s on 4 vCPUs (AMD EPYC).", "phonopy, phonon density of states from given force constants (10 atoms): 3 s on 4 vCPUs (AMD EPYC).", "phonopy, phonon dispersion from given force constants (10 atoms): 2 s on 4 vCPUs (AMD EPYC).", "Together these used 2.1 vCPU-hours."]}}